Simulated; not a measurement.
{"material": "amorphous Er₂Si₂O₇ on 4H-SiC", "family": "amorphous insulators on GaN and silicon carbide", "design": {"channel": "4H-SiC", "host": "Er", "guest": "Si", "share": 0.5, "nitrogen": 0}, "what": "band alignment of amorphous Er₂Si₂O₇ on 4H-SiC(0001)", "method": "The line-up is the mean of 10 stacks in r²SCAN, and the insulator's edges are the median of 6 vibrating cells in dielectric-dependent PBE0. All were quenched with the learned potential PET-MAD. The channel's edges are HSE06's, with spin–orbit coupling. The code is our DFT code, but for the channel's lattice and spin–orbit shift and the permittivity, which are VASP's. The interfaces are abrupt, with no interlayer. A stack has a gap if r²SCAN gives it over 0.3 eV at its one k-point. The others are averaged in, and the barriers are unsound if they are the majority. The optical permittivity is from r²SCAN in VASP.", "check_against_measurements": {"summary": "Barriers for holes were compared with 18 photoemission values from three groups, mostly of simple oxides on GaN. A change of insulator within one group's values was 0.63 eV off, against 1.03 eV for predicting no change, but among the metal oxides alone it was hardly better than predicting no change. Barriers for electrons failed the same check (1.6 eV off, no better than no change), and oxynitrides, the interface's own dipole and the other properties are unchecked.", "properties": {"barrier for holes": {"bar": "missed, with an error in a change of 0.63 eV, where 0.5 was allowed and predicting no change gives 1.03", "least_change_taken_as_resolved": "0.65 eV"}}, "failed": {"barrier for electrons": "an error in a change of 1.63 eV, against a bar of 0.50 and 1.60 for predicting no change"}}, "known_limit": "Against 12 measured cases on GaN and SiC, ten of this method's conduction edges were within about 0.8 eV, as often high as low. MgO's was about 3 eV too low, and that of an oxide of Al and Ti 1.5 eV too high. So a change in the barrier for electrons between insulators was no better than predicting none. Where our DFT code holds a lanthanide's 4f shell in the core, it uses pslibrary's PAW files with an added f projector. That projector was set by agreement with VASP, so a repeat in VASP isn't wholly independent.", "caveats": ["The learned potential treated Er as Y. DFT has Er with its 4f shell in the core, so the edges leave out any 4f levels.", "By our own rule, a cell is partly crystallised if its cations' strongest Bragg peak is over half a perfect crystal's. Glassy ones have 0.15 to 0.4 of it, and some lie between.", "The hybrid's gaps of these glasses can miss those of real films by about 2 eV either way. Silica's is 9.9 eV against a measured 8.9 (Afanas'ev and Stesmans, 2000), and MgO's barriers on GaN are 2.3 eV for holes and 0.1 for electrons, against a measured 1.2 and 2.8 (Supardan and colleagues, 2019)."], "against_photoemission": "This very pair wasn't compared. In the check's SiO₂ on 4H-SiC, the insulator's conduction edge over the channel's valence edge is 0.13 eV above one group's measured value, and the barrier for holes is 0.88 eV above one group's measured value. This design may miss by another amount.", "percent_of_stacks_with_a_gap": 100.0, "channel_gap_ev": 3.137, "values": {"electron_barrier_ev": 1.76, "hole_barrier_ev": 2.404, "insulator_gap_ev": 7.301, "density_g_cm3": 5.603, "optical_permittivity": 2.961}, "standard_errors_of_sampling": {"electron_barrier_ev": 0.12, "hole_barrier_ev": 0.13, "insulator_gap_ev": 0.055, "density_g_cm3": 0.037, "optical_permittivity": 0.014}, "partly_crystallised_but_counted_with_the_rest": {"stacks": "0 of 10", "cells_of_the_glass": "0 of 6"}, "definitions": "The barrier for holes is the channel's valence edge less the insulator's, and that for electrons is the insulator's conduction edge less the channel's. By our own rule, the glass's valence edge passes over one filled level for every 20 anions, which in oxides usually puts it 0.2 to 0.7 eV under the highest, and with nitrogen can put it further. Its conduction edge passes over up to as many empty levels that are spread over fewer than ten atoms.", "run_times": ["r²SCAN and HSE06 on the channel's crystal in our DFT code (8 atoms): 8 s on 16 vCPUs (Intel Xeon).", "melt, quench and vibrations of the glass with PET-MAD, 6 runs (110 atoms): 1,765 to 1,879 s each on 4 vCPUs (AMD EPYC).", "r²SCAN relaxation of the glass in our DFT code, 6 runs (110 atoms): 159 to 420 s each on 16 vCPUs (AMD EPYC, Intel Xeon).", "levels of the glass in our DFT code, once with HSE06 and twice with dielectric-dependent PBE0, 6 runs (110 atoms): 327 to 532 s each on 16 vCPUs (AMD EPYC, Intel Xeon).", "melt and quench of the insulator on the channel with PET-MAD, 10 runs (279 atoms): 1,216 to 1,776 s each on 16 vCPUs (AMD EPYC).", "r²SCAN relaxation of the stack in our DFT code, 10 runs (375 atoms): 235 to 571 s each on 16 vCPUs (AMD EPYC, Intel Xeon)."]}